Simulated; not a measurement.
{"material": "amorphous Ti₈₄Si₉Nb₇ oxide", "family": "optical oxide films and glasses", "design": {"base": "Ti", "second": "Nb", "second_percent": 7, "third": "Si", "third_percent": 9, "fourth": null, "fourth_percent": 0}, "nominal_atomic_percent": {"Nb": 2.31, "O": 67.05, "Si": 2.97, "Ti": 27.68}, "method": "The learned potential PET-MAD-S 1.6 cooled 6 melts of about 99 atoms (starting temperature 2800 to 3300 K) at 61 to 72 K/ps, with its pressure corrected to DFT's, to 45% of their starting temperature, and then to 300 K in a few ps. r²SCAN+rVV10 then relaxed each glass's atoms and volume at 0 K. Springs kept the hot anions from pairing. So fast a quench leaves more disorder than a real glass has, and the composition may really crystallise or unmix. VASP then calculated the cells in r²SCAN+rVV10 at one k-point, without spin. A cell counts as relaxed if no force is over 0.15 eV/Å. A learned potential proposes how the ions follow a strain or a field, and directions in which it slides are pinned. That can leave one cell's modulus a fifth too high. The moduli are Voigt's averages, an upper bound. Neighbours are counted within 1.32 times the cation's usual distance to its three nearest anions, and their means are over the cations. The mean bond length averages each kind of bond's median. The formation energy is from the elements' crystals and molecules, whose runs had their own cutoff and k-meshes, with no correction. The electrons' responses are plain r²SCAN's. The spectrum is of independent electrons on a finer mesh, with the empty bands raised by HSE06's shift. Tauc's line is fitted where α is 30,000 to 200,000 per cm, and no gap is given where it ends well below the cells' lowest transitions. The index is at 633 nm, from ε∞ in a finite field, with that spectrum's dispersion.", "check_against_measurements": {"summary": "Against measurements on dense films and bulk glasses of oxides and oxynitrides, this method's mean error, and its root-mean-square error in a change, were: density 1% low and 5% (45 cases); Young's modulus 18% low and 21% (29 cases); index 1% high and 3% (34 cases); dielectric constant κ 3% low and 37% (76 cases); Tauc gap 13% low and 23% (31 cases, and 1 with no value). Over amorphous materials of all sorts, they were 1% high and 2% for 50 bond lengths, and 1% high and 13% for 53 coordination numbers. No formation energy or thermal conductivity was compared.", "properties": {"density": {"bar": "met", "least_change_taken_as_resolved": "12%"}, "Young's modulus": {"bar": "missed, with an error in a change of 21% (23% among films), against a bar of 11% and 64% for predicting no change", "least_change_taken_as_resolved": "26%"}, "refractive index": {"bar": "missed, with an error in a change of 4.1% among films, against a bar of 3.5% and 19% for predicting no change", "least_change_taken_as_resolved": "7%"}, "dielectric constant κ": {"bar": "missed, with an error in a change of 37% (45% among films), against a bar of 15% and 90% for predicting no change", "least_change_taken_as_resolved": "57%"}, "Tauc gap": {"bar": "missed, with an error in a change of 23%, against a bar of 9% and 39% for predicting no change", "least_change_taken_as_resolved": "26%"}, "mean bond length": {"bar": "missed, with an error in a change of 2.7% among films, against a bar of 2% and 22% for predicting no change", "least_change_taken_as_resolved": "4%"}, "mean coordination number": {"bar": "missed, with an error in a change of 13% (15% among films), against a bar of 10% and 69% for predicting no change", "least_change_taken_as_resolved": "17%"}}}, "density_g_per_cm3": {"mean": 3.906, "standard_error": 0.03, "cells": 6}, "youngs_modulus_gpa": {"mean": 124.491, "standard_error": 5.188, "cells": 6}, "refractive_index": {"mean": 2.348, "standard_error": 0.019, "cells": 4}, "static_dielectric_constant": {"mean": 26.695, "standard_error": 1.318, "cells": 4}, "tauc_gap_ev": {"mean": 3.957, "standard_error": 0.097, "cells": 4}, "mean_coordination": {"mean": 5.495, "standard_error": 0.079, "cells": 6}, "mean_bond_length_angstrom": {"mean": 1.916, "standard_error": 0.005, "cells": 6}, "formation_energy_ev_per_atom": {"mean": -3.22, "standard_error": 0.005, "cells": 6}, "reuss_lower_bound_on_youngs_modulus_gpa": 113.668, "neighbours": {"Nb": {"O": {"number": 6.0, "median_distance_angstrom": 1.971}}, "O": {"Nb": {"number": 0.211, "median_distance_angstrom": 1.971}, "Si": {"number": 0.17, "median_distance_angstrom": 1.63}, "Ti": {"number": 2.318, "median_distance_angstrom": 1.933}}, "Si": {"O": {"number": 4.0, "median_distance_angstrom": 1.63}}, "Ti": {"O": {"number": 5.606, "median_distance_angstrom": 1.933}}}, "spectrum": {"note": "Near and below the gap it includes the defect states that so fast a quench leaves.", "photon_energy_ev": [3.0, 3.5, 4.0, 4.5, 5.0, 5.5, 6.0, 6.5, 7.0], "epsilon_2": [0.0, 0.0, 0.097, 1.241, 4.324, 6.541, 7.147, 6.441, 5.749]}, "notes_on_the_results": {"remarks": ["HSE06's highest filled and lowest empty levels at Γ, which may be a defect's, lie 4.04, 3.67, 4.27, 4.08 eV apart in the cells. It puts the six levels on each side of the gap 1.18 eV further apart, on average, than r²SCAN does.", "Tauc's line is fitted to the cells' mean r²SCAN spectrum of independent electrons, raised by that much, where α is 30,000 to 200,000 cm⁻¹. α first reaches 10,000 cm⁻¹ at 4.05 eV and 100,000 cm⁻¹ at 4.55 eV.", "The cells' own indices are 2.308, 2.401, 2.339, 2.343, and those cells' mean density is 3.886 g/cm³."]}, "run_times": ["melt and quench on the learned potential PET-MAD-S 1.6 (with VASP's single points, to correct its pressure), 6 runs (97 to 101 atoms): 8,359 to 9,121 s each on 4 vCPUs (AMD EPYC).", "r²SCAN+rVV10 relaxation in VASP, 6 runs (97 to 101 atoms): 606 to 5,311 s each on 16 vCPUs (AMD EPYC, Intel Xeon).", "r²SCAN response to a field in VASP, 4 runs (97 to 100 atoms): 1,933 to 2,240 s each on 16 vCPUs (AMD EPYC).", "r²SCAN+rVV10 force constants in VASP, 4 runs (97 to 100 atoms): 560 to 2,100 s each on 16 vCPUs (AMD EPYC, Intel Xeon).", "r²SCAN+rVV10 elastic constants in VASP, 6 runs (97 to 101 atoms): 1,659 to 3,658 s each on 16 vCPUs (AMD EPYC, Intel Xeon).", "HSE06 levels in VASP, 4 runs (97 to 100 atoms): 181 to 330 s each on 16 vCPUs (AMD EPYC, Intel Xeon).", "r²SCAN optical spectrum in VASP, 4 runs (97 to 100 atoms): 592 to 929 s each on 16 vCPUs (AMD EPYC, Intel Xeon)."]}